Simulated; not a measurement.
{"formula": "CaAs", "space_group": "P-62m", "property": "point defect", "of": {"defect": "C on As's site", "site": ["As", "2e", 0, 0, 0.2879]}, "method": {"name": "HSE06 supercell at one k-point, with the atoms held where r²SCAN+rVV10 left them after a search in PBEsol, and corrected for its size", "program": "VASP 6.6.1, with our DFT code for the band gap and the permittivities, and pydefect 0.10.1 for the correction", "known_error": "Only two deep acceptors' levels were checked, which were 0.06 and 0.13 eV deeper than measured; those tests had no host whose gap r²SCAN closes."}, "caution": "The crystal's structure or ground state is in some doubt; see the notes after the results.", "structure": {"cell": {"a": 7.831, "c": 5.884}, "sites": [["Ca", "3f", 0.3156, 0, 0], ["Ca", "3g", 0.6496, 0, 0.5], ["As", "2e", 0, 0, 0.2879], ["As", "4h", "1/3", "2/3", 0.2171]], "relaxed_in": "r²SCAN+rVV10", "starting_structure": "a measured one from the Crystallography Open Database"}, "values": {"host_band_gap_eV": 0.39, "stable_charges": [1, 0], "further_charges_may_be_stable": true, "transition_levels": [{"charges": "+1/0", "above_valence_band_eV": 0.19, "below_conduction_band_eV": 0.2}]}, "ground_state": {"method": "r²SCAN+rVV10", "program": "our DFT code", "energy_above_hull_meV_per_atom": 0, "magnetic_order": "none"}, "notes_on_the_results": {"notes": ["Charges from +1 to −1 were calculated, in a supercell of 48 atoms whose images lie 9.8 Å apart. There, at one mean-value k-point, away from Γ, VASP relaxed 14 defect structures with PBEsol, and then, with r²SCAN+rVV10, the best at each charge that the defect held. A relaxation stops, often at its first step in the second functional, once it is predicted to gain under 4 meV more in the first or 8 meV in the second, and that gain is counted. One that runs out of steps may have up to 50 meV left. The size correction (after Kumagai and Oba) uses a static permittivity of 9.9 to 18.8 by axis. That permittivity may not be converged. Of two sites it is on the one that is lowest at a charge of −1, by 0.13 eV in PBEsol. Its other charges were started only there, and on another site its levels may differ.", "VASP then ran HSE06 on three of the defect's structures and on the perfect cell, with the atoms held. Those are the states that were stable in r²SCAN or might become so, and the hybrid hasn't tested any other charge. The valence-band top is the perfect cell's highest level, moved by r²SCAN's step from its k-point to the true top, and the gap of 0.4 eV is HSE06's by our DFT code.", "As the Fermi level rises through the gap, the defect's charge goes from +1 to 0. (+1/0) lies 0.19 eV above the valence-band top and 0.20 eV below the conduction-band bottom. No negative state was found to be stable in the gap (though the crossing (0/−1) lies only 0.29 eV inside the conduction band).", "Counting from the valence-band top, the study from r²SCAN+rVV10's energies, in the same gap, has (+1/0) at 0.14 eV.", "At a charge of 0, with one unpaired electron and 61% of the atoms' spin on one C, it has 1 As at 2.00 Å and 5 Ca at 2.52 to 2.97 Å, where As had 1 As at 2.50 Å and 6 Ca at 3.01 Å (of which 1 Ca is now 3.53 Å away), and lies 0.3 Å off the site. At a charge of +1, with two unpaired electrons and 57% of the atoms' spin on one C, it has 1 As at 1.92 Å and 6 Ca at 2.79 to 3.21 Å, where As had 1 As at 2.50 Å and 6 Ca at 3.01 Å.", "By a count of its electrons this C is a single acceptor, with a closed shell at a charge of −1. That misses being stable by no more than this method can err, so it may well be stable. Each charge's spin was chosen at a k-point that splits degenerate levels, and in PBEsol unless another came close there, so a higher one may be the true one. Only the nearest neighbours are listed, so longer bonds may be left out.", "The remaining notes are on the crystal's structure and ground state.", "Learned potentials relaxed some other structures of this formula and put them higher, and DFT didn't calculate them, so one may still be lower.", "In r²SCAN+rVV10, a gap as narrow as this crystal's is often half the real one, or less."]}, "run_times": {"this_property": ["Our DFT code, r²SCAN single point, 2 runs (12 atoms): 14 s (36 k-points) and 25 s (441 k-points) on 4 vCPUs (AMD EPYC).", "Our DFT code, r²SCAN single point with band energies (12 atoms, 96 k-points, bands at 65 k-points): 18 s on 16 vCPUs (AMD EPYC).", "Our DFT code, r²SCAN single point with band energies, 2 runs (12 atoms, 96 k-points): 14 s (bands at 6 k-points) and 22 s (bands at 12 k-points) on 4 vCPUs (AMD EPYC).", "Our DFT code, HSE06 single point with band energies (12 atoms, 80 k-points, bands at 2 k-points): 1.9 min on 16 vCPUs (Intel Xeon).", "Our DFT code, r²SCAN single point with band energies (12 atoms, 80 k-points, bands at 4 k-points): 22 s on 4 vCPUs (Intel Xeon).", "Our DFT code, r²SCAN DFPT Γ-point phonons, permittivity and Born charges with their ground state (12 atoms, 96 k-points, 1,400-point k-mesh for the density and further k-points of its own for the field's response): 6.0 min on 16 vCPUs (Intel Xeon).", "pydefect, finite-size charge corrections, 13 runs: 2 s each on 4 vCPUs (AMD EPYC), summing to 26 s.", "Its runs, timed or not, include those on the perfect crystal, and the semilocal search for the defect's structures."]}}